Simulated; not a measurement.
{"formula": "K2AgIn3Se6", "space_group": "C2/c", "property": "relaxed structure and ground state", "method": {"name": "LAK", "program": "VASP 6.6.1", "in_general": "The crystal is relaxed with density functional theory in VASP, a plane-wave PAW code, using LAK, a meta-GGA functional, with spin. DFT starts from a learned potential's guess (PET-MAD or PET-OMat) where that lies near the starting structure, and from the starting structure too where the guess goes far. A few collinear magnetic orders are tried wherever a moment survives, and the relaxation keeps the starting symmetry unless such an order lowers it. All this is at 0 K, for perfectly ordered crystals, without zero-point energy, spin–orbit coupling, a Hubbard U or long-range dispersion forces. VASP gives the energies, forces and stresses, and our own optimiser moves the atoms and the cell, with the stress corrected for the finite cutoff."}, "values": {"volume_Å3_per_atom": 31.61, "density_g_per_cm3": 4.4, "formation_energy_eV_per_atom": -0.973, "band_gap_eV": 1.72, "least_direct_gap_eV": 1.72, "magnetic_order": "none"}, "structure": {"cell": {"a": 11.948, "b": 11.926, "c": 21.513, "beta": 98.1}, "sites": [["K", "8f", 0.0695, 0.1778, 0.085], ["K", "8f", 0.151, 0.4548, 0.4151], ["Ag", "4e", 0, 0.0674, 0.25], ["Ag", "4e", 0, 0.5666, 0.25], ["In", "8f", 0.0367, 0.1829, 0.8925], ["In", "8f", 0.2135, 0.4339, 0.608], ["In", "8f", 0.246, 0.1834, 0.7493], ["Se", "8f", 0.0449, 0.3339, 0.5362], ["Se", "8f", 0.1042, 0.4281, 0.1734], ["Se", "8f", 0.1163, 0.0541, 0.6721], ["Se", "8f", 0.1432, 0.2048, 0.3277], ["Se", "8f", 0.1563, 0.0342, 0.9645], ["Se", "8f", 0.1563, 0.3118, 0.8275]], "relaxed_in": "LAK", "starting_structure": "a calculated one from the Materials Project", "before_relaxation": {"space_group": "C2/c", "cell": {"a": 11.748, "b": 11.724, "c": 21.384, "beta": 98.1}, "sites": [["K", "8f", 0.0699, 0.1773, 0.0831], ["K", "8f", 0.1549, 0.4498, 0.4168], ["Ag", "4e", 0, 0.0625, 0.25], ["Ag", "4e", 0, 0.5653, 0.25], ["In", "8f", 0.0351, 0.1862, 0.8886], ["In", "8f", 0.2146, 0.4369, 0.6117], ["In", "8f", 0.2471, 0.186, 0.75], ["Se", "8f", 0.0483, 0.334, 0.5393], ["Se", "8f", 0.1006, 0.4261, 0.1748], ["Se", "8f", 0.1171, 0.0544, 0.6744], ["Se", "8f", 0.1397, 0.201, 0.3254], ["Se", "8f", 0.1564, 0.0385, 0.9609], ["Se", "8f", 0.1556, 0.3175, 0.8257]]}}, "notes_on_the_results": {"notes": ["Relaxed K₂AgIn₃Se₆: space group C2/c, 48 atoms in the primitive cell, 31.61 Å³ per atom, 4.40 g/cm³", "Neighbours: K1 and K2 have 7 Se at 3.34 to 3.74 Å. Ag1 and Ag2 have 4 Se at 2.74 to 2.76 Å [AgSe₄ tetrahedron, angles 106 to 116°]. In1, In2 and In3 have 4 Se at 2.61 to 2.64 Å [InSe₄ tetrahedron, angles 101 to 120°]. Se1 and Se5 have 2 In at 2.64 Å (106° apart) and 3 K at 3.34 to 3.74 Å. Se2, Se3, Se4 and Se6 have 2 In at 2.61 to 2.63 Å, 1 Ag at 2.74 to 2.76 Å and 2 K at 3.34 to 3.57 Å. The shortest K–Ag distance is 3.98 Å.", "Formation energy: −0.973 eV per atom, from bcc K (space group Im-3m), fcc Ag (space group Fm-3m), tetragonal In (space group I4/mmm) and trigonal Se (space group P3_121).", "Magnetism: no moments survive from a start with parallel spins.", "Band gap (LAK): 1.72 eV, direct, at Γ."]}, "run_times": {"this_calculation": ["The learned potential PET-MAD, first guess at the structure, which DFT may not use (48 atoms): 10 s on 4 vCPUs (AMD EPYC).", "VASP, LAK single point, 2 runs (48 atoms): 63 min (16 k-points) and 74 min (9 k-points, spin-polarised, light settings) on 16 vCPUs.", "The learned potential PET-OMat, finite-difference Hessian to precondition DFT's relaxation (48 atoms): 16 s on 4 vCPUs (AMD EPYC).", "VASP, LAK relaxation (48 atoms, 9 k-points, 11 steps): 4.1 h on 32 vCPUs (Intel Xeon).", "VASP, LAK single point with band energies (48 atoms, 9 k-points, bands at 45 k-points): 2.7 h on 16 vCPUs (AMD EPYC).", "Together these used 211 vCPU-hours."]}}